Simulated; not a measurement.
{"formula": "SrAgSi2", "space_group": "Cmcm", "property": "electric field gradients and quadrupole couplings", "method": {"name": "r²SCAN", "program": "dft", "known_error": "In our tests on 74 crystals, 83 quadrupole couplings of various elements lay typically 10% from the measured ones, and within 25% four times in five, though small ones can be far off."}, "notes": ["The gradients are for atoms at rest. Vzz is the tensor's principal value of largest size. A coupling is the size of eQVzz/h, for the isotope's tabulated quadrupole moment Q (Stone, IAEA, INDC(NDS)-0833, 2021). A site's number counts its element's sites in the structure's order."], "caution": "Some of these results are doubtful; see the notes after them.", "structure": {"cell": {"a": 4.481, "b": 17.428, "c": 4.345}, "sites": [["Sr", "4c", 0, 0.103, 0.25], ["Ag", "4c", 0, 0.7487, 0.25], ["Si", "4c", 0, 0.3322, 0.25], ["Si", "4c", 0, 0.4669, 0.25]], "relaxed_in": "r²SCAN", "starting_structure": "a calculated one from the Alexandria database"}, "values": {"sites": {"Sr": {"Vzz_1e21_V_per_m2": -0.44, "asymmetry": 0.35, "Vzz_axis": "along a", "isotope": "87Sr", "quadrupole_coupling_size_MHz": 3.21, "highest_NQR_line_MHz": 0.529}, "Ag": {"Vzz_1e21_V_per_m2": 2.55, "asymmetry": 0.84}, "Si1": {"Vzz_1e21_V_per_m2": -1.86, "asymmetry": 0.54}, "Si2": {"Vzz_1e21_V_per_m2": 3.36, "asymmetry": 0.1}}}, "ground_state": {"method": "r²SCAN", "program": "dft", "energy_above_hull_meV_per_atom": 45, "magnetic_order": "none"}, "notes_on_the_results": {"notes": ["At Sr, a coarser mesh of k-points changes the gradient by 6%.", "At Ag, Si1 and Si2, a coarser mesh of k-points may change the gradient by up to a quarter, or by 0.04 × 10²¹ V/m² where it is small.", "Where the asymmetry is near 1, Vzz's sign and axis say little."]}, "run_times": {"this_property": ["r²SCAN single point with electric field gradients, 2 runs (8 atoms): 9 s (1,188 k-points) and 13 s (2,376 k-points) on 16 vCPUs (AMD EPYC)."]}}